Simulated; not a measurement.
{"formula": "Ag2GeF7", "space_group": "C2/c", "property": "effective masses", "method": {"name": "r²SCAN without spin–orbit coupling or phonons, as the bare bands' conductivity masses, averaged over each edge's carriers at 300 K", "program": "The DFT code and BoltzTraP2 26.3.1", "known_error": "We have no test on magnets or on bands as narrow as its electrons' and holes', whose masses depend strongly on the functional, and whose real carriers often hop as small polarons."}, "notes": ["A carrier's mass is the harmonic mean over directions.", "The distance to the next band is the least at one k-point, among the states within 0.1 eV of the edge.", "The moments are held in their order, which a real crystal may have lost at 300 K. Another order, even of nearly the same energy, can halve or double a heavy mass.", "Values are capped at 50 mₑ. A heavier mass is only rough, and the interpolation's noise can make it far too light.", "Coordinates of k are in the reciprocal axes of the conventional cell.", "The remaining notes are on the crystal's structure and ground state.", "r²SCAN can choose the wrong magnetic order, or give one to a crystal that really has none."], "caution": "Some of these results are doubtful; see the notes after them.", "structure": {"cell": {"a": 9.23, "b": 8.053, "c": 9.446, "beta": 113.19}, "sites": [["Ag", "8f", 0.116, 0.1781, 0.1255], ["Ge", "4e", 0, 0.8117, 0.25], ["F", "4e", 0, 0.2857, 0.25], ["F", "8f", 0.0865, 0.026, 0.8951], ["F", "8f", 0.0986, 0.3388, 0.895], ["F", "8f", 0.1682, 0.179, 0.6989]], "relaxed_in": "r²SCAN", "starting_structure": "a calculated one from the Alexandria database"}, "values": {"electron_mass_mₑ": 49, "electron_masses_by_direction_mₑ": {"along c": 18, "normal to the bc plane": "over 50", "along b": "over 50"}, "electron_density_of_states_mass_mₑ": 19, "effective_density_of_conduction_states_at_300_K_per_cm3": 2.1e+21, "conduction_bottom_at": "zone-boundary point k = (0, 0, 0.5)", "distance_to_the_next_conduction_band_of_its_spin_eV": 2.94, "hole_mass_mₑ": 38, "hole_masses_by_direction_mₑ": {"at 6° from [10−1]": 26, "along b": 43, "at 5° from [101]": "over 50"}, "hole_density_of_states_mass_mₑ": 14, "effective_density_of_valence_states_at_300_K_per_cm3": 1.3e+21, "valence_top_at": "zone-boundary point k = (1, 0, −0.5)", "distance_to_the_next_valence_band_of_its_spin_eV": 0.22}, "ground_state": {"method": "r²SCAN", "program": "dft", "energy_above_hull_meV_per_atom": 63, "magnetic_order": "antiferromagnetic", "kind_of_order_is_decided_in_this_method": false}, "notes_on_the_results": {"notes": ["Electrons, whose edge lies at the zone-boundary point k = (0, 0, 0.5): 18.1 mₑ along c, 210 normal to the bc plane and 630 along b, with a harmonic mean of 48.7. Their density-of-states mass, with all bands and valleys, is 19.2 mₑ. At the edge's own wavevector, the next band of its spin lies 3.77 eV higher. Among the states within 0.1 eV of the edge, that vertical distance falls to about 2.94 eV.", "Holes, whose edge lies at the zone-boundary point k = (1, 0, −0.5): 25.7 mₑ at 6° from [10−1], 43.1 along b and 61 at 5° from [101], with a harmonic mean of 38.3. Their density-of-states mass, with all bands and valleys, is 14.1 mₑ. At the edge's own wavevector, the next band of its spin lies 0.33 eV lower. Among the states within 0.1 eV of the edge, that vertical distance falls to about 0.22 eV.", "The gap of these bands, 0.63 eV, is well under HSE06's, 1.44, so their edges may be other states than the real ones, or have other shapes.", "The remaining notes are on the crystal's structure and ground state.", "The crystal's relaxation moved far from the starting structure.", "The magnetic order is undecided, since the lowest states are too close to rank with confidence.", "The gap depends on the order: in r²SCAN and on the same k-points, another state, with a net moment of 1.0 μB per formula unit, has a gap that is 0.12 eV narrower.", "Where a spin is spread over several atoms, as here, the gap in r²SCAN was typically about half of HSE06's in our tests."]}, "run_times": {"this_property": ["r²SCAN single point with band energies, 4 runs (20 atoms, 128 k-points, spin-polarised): from 45 s (bands at 40 k-points) to 1.8 min (bands at 320 k-points) on 16 vCPUs (AMD EPYC), summing to 5.4 min.", "BoltzTraP2, band interpolation and Boltzmann transport (20 atoms, 8 bands, 54 irreducible k-points): 3 s on 4 vCPUs (AMD EPYC).", "Together these used 87 vCPU-minutes."]}}